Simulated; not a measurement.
{"formula": "K4Pb9", "space_group": "P2_1/m", "property": "orbital make-up of the electronic states", "method": {"name": "r²SCAN, with Löwdin's projections of the states", "program": "our DFT code", "known_error": "In our tests on 61 crystals, our DFT code and VASP agreed within 0.05 eV on a centre and 1 point on a share nine times in ten, but another choice of orbitals often changes a share by 10 to 60% of itself, and typically moves a centre by 0.1 eV, or by 0.3 for an early metal's d and 0.7 for a metal's p."}, "notes": ["Our DFT code projects the states on free atoms' orbitals, made orthogonal by Löwdin's method, and our own script averages over energy, so counts and shares are approximate.", "A shell's centre is the mean energy of the middle 80% of its filled states, over all its element's atoms, and its marks are the means around their 10% and 90% points. Its count includes its share of the bonds, so a formally empty shell has one too.", "Energies are from the valence-band top, and states are counted down to −17 eV. A shell may have gaps between its marks, so its centre is a mean and needn't be a level. Weight in a distant band can pull a mark far out, and the centre too.", "The shares of the highest filled and the lowest empty state are means over any states that are degenerate with them. Those within 0.3 eV can differ, since a flatter band nearby can outweigh that state.", "The rest of the states lies in shells that aren't named, such as most elements' outer s, or in no orbital, as between the atoms. Most metals' empty p shells aren't projected on, so their neighbours' counts and shares take in part of that weight.", "These states are calculated without spin–orbit coupling, which would split Pb 6p.", "The remaining notes are on the crystal's structure and ground state.", "Without spin–orbit coupling, the gap in r²SCAN of a compound of Pb, Bi or Po can be far wider than the real one, as it is in PbTe and Bi₂Te₃."], "caution": "The crystal's structure or ground state is in some doubt; see the notes after the results.", "structure": {"cell": {"a": 9.656, "b": 13.516, "c": 16.13, "beta": 102.88}, "sites": [["K", "2e", 0.1299, 0.25, 0.205], ["K", "2e", 0.2651, 0.25, 0.5672], ["K", "4f", 0.0516, -0.0023, 0.365], ["K", "4f", 0.3197, 0.5986, 0.9058], ["K", "4f", 0.3763, 0.5705, 0.2144], ["Pb", "2e", 0.4531, 0.25, 0.9262], ["Pb", "2e", 0.5169, 0.25, 0.2459], ["Pb", "2e", 0.8429, 0.25, 0.3136], ["Pb", "2e", 0.8704, 0.25, 0.5093], ["Pb", "2e", 0.944, 0.25, 0.7569], ["Pb", "2e", 0.9502, 0.25, 0.975], ["Pb", "4f", 0.0082, 0.0615, 0.8785], ["Pb", "4f", 0.2426, 0.1349, 0.7833], ["Pb", "4f", 0.258, 0.1338, 0.0259], ["Pb", "4f", 0.3034, 0.5668, 0.6212], ["Pb", "4f", 0.3873, 0.1312, 0.3788], ["Pb", "4f", 0.3878, 0.633, 0.4498]], "relaxed_in": "r²SCAN", "starting_structure": "a measured one from the Crystallography Open Database"}, "values": {"filled_shells": {"K 3p": {"electrons_per_atom": 6.0, "centre_eV": -15.81, "lower_mark_eV": -15.9, "upper_mark_eV": -15.7}, "Pb 6s": {"electrons_per_atom": 1.7, "centre_eV": -8.34, "lower_mark_eV": -10.6, "upper_mark_eV": -5.3}, "Pb 6p": {"electrons_per_atom": 2.5, "centre_eV": -2.18, "lower_mark_eV": -7.2, "upper_mark_eV": -0.9}}, "shares_within_0.3_eV_of_the_valence_band_top_percent": {"Pb 6p": 85, "Pb 6s": 8, "the rest": 7}, "shares_within_0.3_eV_of_the_conduction_band_bottom_percent": {"Pb 6p": 66, "Pb 6s": 12, "the rest": 22}, "shares_of_the_highest_filled_state_percent": {"Pb 6p": 83, "Pb 6s": 11, "the rest": 6}, "shares_of_the_lowest_empty_state_percent": {"Pb 6p": 60, "Pb 6s": 13, "the rest": 27}}, "ground_state": {"method": "r²SCAN", "program": "our DFT code", "energy_above_hull_meV_per_atom": 0, "magnetic_order": "none"}, "notes_on_the_results": {"notes": ["The highest energy at which K 3p holds most of the states is −15.64 eV, and the next band begins 4.15 eV above that.", "The remaining notes are on the crystal's structure and ground state.", "The ground state's band edges weren't searched for again with spin–orbit coupling, so its gap with that may be too wide."]}, "run_times": {"this_property": ["Our DFT code, r²SCAN single point with density of states (52 atoms, 3×3×3 k-mesh, 96-point k-mesh for the density of states): 18 min on 16 vCPUs (Intel Xeon)."]}}